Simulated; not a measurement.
{"formula": "YP3O9", "space_group": "Cc", "property": "band gap under pressure", "method": {"name": "r²SCAN, from cells of slightly less and more volume with the shape and atoms relaxed, at 0 K", "program": "dft", "known_error": "In our tests of r²SCAN on nine mostly stiff crystals without moments, the gap's dE/d ln V was on average 1.0 eV from the measured one and its dE/dP 7 meV per GPa, though a soft crystal's error per GPa can be many times that."}, "notes": ["The remaining notes are on the crystal's structure and ground state.", "A real form can lie above another if it is made at high pressure or temperature. DFT can also misrank two forms, as r²SCAN puts rutile above anatase, and hcp Co above bcc.", "The gap in r²SCAN is typically 20 to 30% too narrow, by our tests."], "structure": {"cell": {"a": 14.229, "b": 6.743, "c": 10.078, "beta": 127.59}, "sites": [["Y", "4a", 0, 0.2332, 0], ["P", "4a", 0.152, 0.4114, 0.8349], ["P", "4a", 0.2573, 0.0822, 0.7735], ["P", "4a", 0.3469, 0.3949, 0.6623], ["O", "4a", 0.068, 0.3181, 0.8579], ["O", "4a", 0.1026, 0.4898, 0.1725], ["O", "4a", 0.1363, 0.013, 0.6322], ["O", "4a", 0.2288, 0.4285, 0.4777], ["O", "4a", 0.2505, 0.2529, 0.8774], ["O", "4a", 0.3175, 0.1855, 0.7002], ["O", "4a", 0.3438, 0.0665, 0.3966], ["O", "4a", 0.3603, 0.4527, 0.2798], ["O", "4a", 0.4487, 0.3689, 0.6582]], "relaxed_in": "r²SCAN", "starting_structure": "a calculated one from the Materials Project"}, "values": {"gap_slope_with_pressure_meV_per_GPa": 47.4, "gap_slope_with_log_volume_eV": -1.59, "least_direct_gap_slope_with_log_volume_eV": -2.26, "hydrostatic_bulk_modulus_GPa": 33.6}, "ground_state": {"method": "r²SCAN", "program": "dft", "energy_above_hull_meV_per_atom": 12, "band_gap_eV": 6.49, "magnetic_order": "none"}, "notes_on_the_results": {"notes": ["With 2% less and more volume (steps of 0.02 in ln V), and the shape and atoms relaxed, the pressure changes by +0.69 and −0.66 GPa, which is a bulk modulus of 33.6 GPa. Each 1% of volume changes a by 0.27%, b by 0.27% and c by 0.27%, and the angles too.", "The r²SCAN gap changes by +31 meV when squeezed and by −32 meV when stretched, so dE/d ln V is −1.59 eV and dE/dP is 47.4 meV per GPa.", "The least direct gap changes by +44 meV when squeezed and by −47 meV when stretched, so its dE/d ln V is −2.26 eV and its dE/dP is 67.3 meV per GPa.", "The remaining notes are on the crystal's structure and ground state.", "The crystal lies 12 meV per atom above another structure of this formula, a measured one (COD 1533452) in space group P2_1/m."]}, "run_times": {"this_property": ["r²SCAN relaxation in a fixed cell, 7 runs (26 atoms, 108 k-points): from 38 s (3 steps) to 76 s (7 steps) on 16 vCPUs (AMD EPYC), summing to 6.4 min.", "r²SCAN single point with band energies, 3 runs (26 atoms, 30 k-points, bands at 30 k-points): 12 to 17 s each on 16 vCPUs (AMD EPYC), summing to 44 s.", "Together these used 1.9 vCPU-hours."]}}